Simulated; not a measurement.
{"material": "amorphous SiO₂/largely crystalline HfO₂ with an oxide layer of 50% Be and 50% P", "family": "dipole layers between amorphous silica and largely crystalline hafnia", "design": {"dopant": "Be", "codopant": "P", "share": 50}, "added_cations_1e14_per_cm2": {"Be": 3.63, "P": 3.63}, "method": "Learned potentials made this structure. NEP89 quenched the two films, and PET-MAD relaxed them, and then, with every mass set to 25 u, melted the middle of the stack at 5000 K, held it at 3200 K for 4.5 ps, cooled it to 1400 K in 9 ps and then to 100 K, and relaxed it. r²SCAN at 500 eV (PAW, Γ point, dipole correction) then relaxed it for up to 12 steps, towards 0.12 eV/Å. Atoms tagged 0 stayed where the potentials put them, and those tagged 2 moved as one body. The undoped stacks' and crystalline oxides' values were calculated beforehand in the DFT code, with the same PAW files. A threshold shift is the vacuum step of a blank, which is the same stack with a layer of HfO₂, less this stack's. In trials with P alone, no chain of bonds joined the silica to the hafnia in 3 of 16 cells. The shift of such a cell is that of two separate faces with the oxide between them, and not of a bonded gate stack.", "check_against_measurements": "This method missed its check: for six elements, differences between mean shifts were 0.32 V off, where 0.25 was allowed and predicting no change gives 0.44. That supports a large change's direction, and not its size. The other quantities are unchecked. No measured shift was compared for Be. No measured shift was compared for P.", "limits": "There is no silicon channel, gate metal or fixed charge, and the layer was put at the interface by hand. The potentials have no explicit long-range electrostatics. PET-MAD's energies favour large dipoles more than r²SCAN's do, so it probably exaggerates differences between layers. The slab's free faces can set its gap. The melt's height is fixed by an assumed volume for each oxide, which the added thickness mostly repeats.", "note": "This is one small glass. Its step scatters from glass to glass by 0.6 to 1.2 V, depending on the layer, so only the mean of many is a prediction. A state's shares are as the DFT code divides it among the atoms, and another division would give other shares.", "zero_of_the_shifts": "The blank only adds HfO₂ to HfO₂, which should shift nothing, yet its vacuum step lies 0.26 ± 0.05 V from that of the stack with no layer, for an unknown cause. So the zero of these shifts is unsure by about that much, and those from the blank were mostly more negative than the measured ones. This layer's mean shift is negative from the blank and positive from the stack with no layer, so the calculation doesn't show which way it moves a threshold.", "threshold_shift_of_all_cells_V": {"mean": -0.254, "standard_error": 0.106, "cells": 126, "mean_from_the_stack_with_no_layer": 0.026}, "r2SCAN": {"vacuum_step_hafnia_less_silica_eV": 2.234, "slab_gap_eV": 1.492, "highest_filled_state_shares": {"O": 0.93, "Si": 0.0, "Hf": 0.07, "P": 0.0, "Be": 0.0}, "lowest_empty_state_shares": {"O": 0.58, "Si": 0.42, "Hf": 0.0, "P": 0.0, "Be": 0.0}, "threshold_shift_V": -2.688, "largest_force_left_eV_per_angstrom": 0.095, "dopants": {"Be": {"effective_coordination_number": 3.35, "oxygen_bond_angstrom": 1.584, "share_of_its_oxygens_on_Si": 0.08, "share_of_its_oxygens_on_Hf": 0.77}, "P": {"effective_coordination_number": 3.87, "oxygen_bond_angstrom": 1.537, "share_of_its_oxygens_on_Si": 0.14, "share_of_its_oxygens_on_Hf": 0.5}}, "Si_O_Si_bridges": 42, "oxygens_on_one_Si": 11, "O_O_bonds": 0}, "structure_from_the_learned_potentials": {"cell_angstrom": [10.5, 10.5, 29.0], "elements": "O O Si Si Si O O O Si O O Si O O Si O Si O Si Si O O O O O Si O Si O O O O Si O Si Si O O Si O O O O Si O O O O O O Si O O Si O O O O O O Si O Si O Si Si O O O Si Si O O O O O O O Hf O O Hf O Hf O Hf Hf O Hf O Hf Hf O O Hf O O O Hf O O O O O O Hf O O Hf O O Hf O O Hf O Hf O Hf O Hf Hf Hf O Hf O Hf O O O Hf O O O O O O O O O Hf O O Hf O P O Be P Be O O O O O O O O O Be P P O O O Be", "tags": "1110001110011001101110100001111000000010001001111010111100111110101110002211112111212211122112112221222112211121111121111221221112121211221111121111111111111111111111", "positions_angstrom": [[5.299, 0.074, 11.004], [9.314, 1.085, 10.349], [1.08, 6.644, 10.966], [5.177, 0.056, 6.815], [10.236, 8.836, 7.201], [8.065, 0.122, 8.514], [1.884, 2.646, 10.466], [2.409, 0.063, 10.376], [6.125, 1.664, 14.781], [1.141, 4.42, 7.595], [4.697, 5.555, 5.635], [1.407, 3.562, 11.786], [7.76, 1.58, 14.915], [2.021, 5.082, 5.23], [1.091, 3.98, 6.028], [1.962, 7.978, 11.351], [5.026, 10.35, 12.61], [6.965, 6.523, 6.778], [9.082, 10.099, 9.645], [4.708, 4.064, 9.238], [1.238, 6.416, 9.369], [5.476, 10.496, 8.378], [8.224, 6.895, 9.136], [4.266, 1.364, 6.416], [8.49, 2.088, 6.786], [3.159, 6.142, 5.76], [2.283, 10.496, 5.445], [5.553, 0.945, 9.693], [1.563, 5.192, 11.596], [10.44, 3.135, 12.184], [5.539, 4.496, 10.505], [9.384, 10.019, 6.405], [2.674, 8.983, 5.958], [4.204, 9.258, 6.536], [2.622, 1.268, 6.428], [8.585, 3.684, 6.442], [8.774, 4.814, 7.622], [2.877, 6.382, 7.348], [2.545, 1.456, 9.562], [6.706, 0.15, 6.209], [2.934, 7.616, 5.077], [1.292, 8.655, 6.79], [0.866, 10.044, 12.539], [8.154, 0.487, 6.936], [1.854, 2.555, 5.85], [8.464, 8.984, 10.681], [3.202, 4.585, 9.207], [5.849, 9.212, 13.374], [8.089, 3.873, 10.763], [9.471, 7.399, 7.008], [8.152, 2.199, 10.862], [7.084, 4.106, 5.851], [7.426, 6.433, 11.392], [0.318, 9.82, 14.068], [6.81, 1.902, 9.92], [0.585, 3.496, 14.809], [10.009, 3.853, 5.596], [5.543, 4.683, 7.998], [3.465, 9.861, 12.634], [10.008, 6.908, 11.23], [8.551, 7.337, 10.645], [6.326, 4.697, 12.818], [2.176, 9.577, 11.71], [2.164, 1.002, 7.988], [6.918, 4.876, 11.344], [2.068, 5.464, 8.411], [1.344, 9.241, 15.113], [4.263, 2.154, 9.447], [5.748, 3.198, 15.091], [8.352, 6.4, 7.641], [6.032, 5.204, 6.525], [10.206, 9.215, 8.782], [9.288, 3.241, 22.279], [1.783, 10.101, 21.66], [2.431, 0.544, 17.449], [2.465, 4.726, 19.778], [8.432, 4.253, 14.53], [3.178, 8.662, 20.011], [3.225, 8.502, 22.109], [0.338, 8.842, 19.524], [8.494, 5.638, 18.484], [7.31, 7.088, 19.322], [9.867, 8.585, 23.923], [5.875, 3.512, 21.332], [1.813, 1.506, 23.585], [2.994, 1.465, 21.922], [9.062, 0.868, 16.43], [4.876, 5.388, 21.319], [6.616, 4.919, 14.684], [4.042, 3.283, 22.075], [8.6, 1.322, 22.074], [1.871, 10.153, 19.355], [5.704, 0.474, 15.864], [6.724, 4.657, 22.819], [5.849, 10.189, 21.104], [0.372, 1.054, 19.602], [9.679, 6.935, 22.038], [7.126, 7.648, 23.85], [5.85, 6.521, 22.898], [2.194, 8.506, 17.61], [9.794, 10.076, 21.784], [1.418, 3.457, 21.785], [1.894, 8.553, 23.739], [6.79, 2.089, 22.346], [4.869, 6.004, 15.41], [0.54, 6.828, 23.499], [1.637, 6.717, 21.8], [5.176, 9.945, 18.995], [8.394, 3.279, 18.865], [4.188, 2.299, 17.339], [1.806, 4.932, 23.808], [5.761, 1.29, 18.162], [10.183, 4.141, 19.554], [4.065, 8.74, 16.109], [9.295, 2.66, 13.807], [6.328, 8.338, 17.248], [8.633, 5.145, 22.04], [7.566, 4.24, 20.433], [1.347, 3.054, 19.693], [2.413, 3.182, 13.115], [0.232, 8.047, 17.602], [2.937, 5.078, 22.099], [0.425, 3.29, 23.479], [9.719, 7.318, 15.9], [8.296, 8.444, 22.445], [9.809, 1.324, 23.767], [5.829, 8.959, 15.375], [8.701, 8.304, 18.243], [5.343, 1.25, 13.384], [7.293, 10.238, 22.443], [4.346, 8.274, 18.264], [9.83, 5.115, 23.82], [5.412, 6.836, 19.021], [5.31, 8.293, 21.662], [7.397, 6.746, 21.335], [7.63, 9.068, 20.302], [3.855, 6.668, 23.16], [4.221, 10.426, 22.347], [2.924, 4.483, 15.201], [8.43, 1.522, 20.023], [9.264, 10.157, 19.432], [6.776, 2.916, 17.844], [7.678, 0.182, 17.84], [0.601, 10.174, 23.373], [2.582, 2.068, 15.41], [2.745, 1.96, 17.059], [3.303, 5.8, 17.375], [7.659, 9.116, 17.392], [3.399, 5.888, 15.854], [2.202, 5.59, 18.54], [8.087, 9.282, 15.73], [2.77, 1.522, 19.974], [1.81, 3.005, 17.634], [9.453, 2.512, 17.274], [7.489, 7.191, 14.655], [0.751, 6.179, 18.237], [8.032, 1.932, 12.421], [5.557, 1.686, 20.105], [2.469, 6.932, 15.301], [2.496, 8.504, 15.896], [8.734, 8.025, 15.006], [2.05, 3.335, 14.637], [10.166, 0.753, 14.568], [10.241, 10.114, 17.399], [9.526, 8.7, 13.836], [10.006, 5.444, 18.738]]}, "structure_after_r2SCAN": {"cell_angstrom": [10.5, 10.5, 29.0], "elements": "O O Si Si Si O O O Si O O Si O O Si O Si O Si Si O O O O O Si O Si O O O O Si O Si Si O O Si O O O O Si O O O O O O Si O O Si O O O O O O Si O Si O Si Si O O O Si Si O O O O O O O Hf O O Hf O Hf O Hf Hf O Hf O Hf Hf O O Hf O O O Hf O O O O O O Hf O O Hf O O Hf O O Hf O Hf O Hf O Hf Hf Hf O Hf O Hf O O O Hf O O O O O O O O O Hf O O Hf O P O Be P Be O O O O O O O O O Be P P O O O Be", "tags": "1110001110011001101110100001111000000010001001111010111100111110101110002211112111212211122112112221222112211121111121111221221112121211221111121111111111111111111111", "positions_angstrom": [[5.239, -0.094, 10.941], [9.301, 1.04, 10.362], [1.04, 6.537, 10.978], [5.177, 0.056, 6.815], [10.236, 8.836, 7.201], [8.065, 0.122, 8.514], [1.817, 2.578, 10.43], [2.361, -0.032, 10.322], [6.096, 1.334, 14.74], [1.141, 4.42, 7.595], [4.697, 5.555, 5.635], [1.303, 3.426, 11.79], [7.722, 1.22, 14.86], [2.021, 5.082, 5.23], [1.091, 3.98, 6.028], [1.97, 7.841, 11.32], [4.966, 10.125, 12.545], [6.965, 6.523, 6.778], [9.064, 10.068, 9.658], [4.708, 4.059, 9.247], [1.204, 6.366, 9.366], [5.476, 10.496, 8.378], [8.194, 6.886, 9.128], [4.266, 1.364, 6.416], [8.49, 2.088, 6.786], [3.159, 6.142, 5.76], [2.283, 10.496, 5.445], [5.521, 0.89, 9.732], [1.462, 5.062, 11.581], [10.349, 2.974, 12.199], [5.54, 4.473, 10.505], [9.384, 10.019, 6.405], [2.674, 8.983, 5.958], [4.204, 9.258, 6.536], [2.622, 1.268, 6.428], [8.585, 3.684, 6.442], [8.774, 4.814, 7.622], [2.877, 6.382, 7.348], [2.517, 1.394, 9.579], [6.706, 0.15, 6.209], [2.934, 7.616, 5.077], [1.292, 8.655, 6.79], [0.73, 9.868, 12.369], [8.154, 0.487, 6.936], [1.854, 2.555, 5.85], [8.43, 8.937, 10.661], [3.202, 4.567, 9.187], [5.726, 8.896, 13.216], [8.09, 3.808, 10.731], [9.471, 7.399, 7.008], [8.144, 2.144, 10.9], [7.084, 4.106, 5.851], [7.402, 6.357, 11.38], [0.24, 9.513, 13.908], [6.778, 1.83, 9.981], [0.567, 3.198, 14.785], [10.009, 3.853, 5.596], [5.543, 4.683, 7.998], [3.374, 9.773, 12.575], [9.974, 6.845, 11.2], [8.514, 7.289, 10.656], [6.381, 4.503, 12.82], [2.112, 9.456, 11.647], [2.164, 1.002, 7.988], [6.931, 4.792, 11.362], [2.068, 5.464, 8.411], [1.356, 8.869, 14.793], [4.233, 2.094, 9.478], [5.72, 2.874, 15.03], [8.352, 6.4, 7.641], [6.032, 5.204, 6.525], [10.206, 9.215, 8.782], [9.125, 2.649, 22.132], [1.619, 9.51, 21.513], [2.283, 0.058, 17.245], [2.334, 4.144, 19.62], [8.393, 3.944, 14.662], [3.043, 8.116, 19.814], [3.061, 7.91, 21.962], [0.2, 8.26, 19.39], [8.406, 5.098, 18.322], [7.205, 6.518, 19.202], [9.703, 7.994, 23.777], [5.706, 2.933, 21.198], [1.649, 0.915, 23.438], [2.83, 0.873, 21.775], [8.992, 0.35, 16.363], [4.71, 4.808, 21.156], [6.58, 4.606, 14.718], [3.878, 2.692, 21.928], [8.436, 0.731, 21.928], [1.718, 9.612, 19.165], [5.632, 0.08, 15.728], [6.56, 4.066, 22.673], [5.684, 9.6, 20.98], [0.214, 0.492, 19.454], [9.516, 6.344, 21.891], [6.962, 7.056, 23.703], [5.687, 5.93, 22.752], [2.0, 8.027, 17.407], [9.63, 9.485, 21.637], [1.254, 2.866, 21.639], [1.73, 7.961, 23.592], [6.629, 1.494, 22.186], [4.8, 5.675, 15.351], [0.376, 6.236, 23.352], [1.473, 6.125, 21.653], [5.065, 9.381, 18.829], [8.263, 2.692, 18.764], [4.083, 1.784, 17.206], [1.642, 4.341, 23.661], [5.636, 0.739, 18.049], [10.043, 3.57, 19.443], [3.925, 8.353, 15.953], [9.255, 2.385, 13.9], [6.196, 7.851, 17.02], [8.469, 4.553, 21.893], [7.392, 3.681, 20.262], [1.212, 2.487, 19.566], [2.354, 2.964, 13.04], [0.083, 7.443, 17.514], [2.773, 4.486, 21.953], [0.261, 2.698, 23.333], [9.672, 6.944, 15.669], [8.132, 7.853, 22.298], [9.645, 0.733, 23.62], [5.684, 8.568, 15.233], [8.552, 7.757, 18.069], [5.351, 0.993, 13.311], [7.129, 9.646, 22.296], [4.21, 7.725, 18.109], [9.666, 4.524, 23.673], [5.329, 6.318, 18.836], [5.146, 7.701, 21.515], [7.233, 6.162, 21.188], [7.48, 8.468, 20.151], [3.691, 6.077, 23.013], [4.057, 9.834, 22.2], [2.945, 4.056, 15.2], [8.265, 0.936, 19.877], [9.116, 9.564, 19.331], [6.679, 2.339, 17.691], [7.569, -0.361, 17.725], [0.437, 9.583, 23.226], [2.516, 1.654, 15.242], [2.64, 1.474, 16.91], [3.22, 5.449, 17.297], [7.529, 8.6, 17.243], [3.328, 5.512, 15.771], [2.086, 5.027, 18.407], [7.991, 8.877, 15.58], [2.626, 0.942, 19.81], [1.705, 2.518, 17.482], [9.379, 2.023, 17.142], [7.442, 6.822, 14.441], [0.64, 5.572, 18.067], [7.975, 1.853, 12.437], [5.387, 1.12, 19.967], [2.369, 6.487, 15.159], [2.356, 8.109, 15.738], [8.664, 7.671, 14.823], [2.022, 2.985, 14.58], [10.106, 0.408, 14.497], [10.15, 9.554, 17.269], [9.439, 8.406, 13.668], [9.895, 4.831, 18.574]]}, "run_times": ["melt and quench of 2 cells with the learned potential PET-MAD, 64 runs (166 atoms): 2,256 to 5,092 s each on 4 vCPUs (AMD EPYC, Intel Xeon).", "r²SCAN relaxation, 126 runs (166 atoms): 120 to 810 s each on 16 vCPUs (AMD EPYC, Intel Xeon).", "HSE06 single point, 4 runs (166 atoms): 592 to 668 s each on 16 vCPUs (AMD EPYC, Intel Xeon)."]}